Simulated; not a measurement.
{"title": "the first reaction of Br₂ near the Ge–Ge back bond of (*Ge)₃GeF, on Ge(111), with one F on each top Ge atom", "sort": "an etchant's first reaction at a bond", "process": "chemical etching, by neutral molecules or atoms in a vacuum, with no ions, light or solvent", "equation": "the surface + Br₂(g) → 2 Br (together on the site's own Ge46), with none of the surface's bonds parted", "notation": "A star marks an atom that is bound to the rest of the solid, a dot a dangling bond, and (g) one molecule or atom in the gas.", "surface": "Ge(111), with one F on each top Ge atom. It was made from the H-ended face, with F in place of each H.", "molecules": ["Br₂, bromine"], "method": {"slab": "The slab was cut from the bulk crystal, with 3 bilayers and an H-capped back. The lowest bilayer and its H are held. For this record DFT relaxed all but the 27 held atoms of the slab's 72 (Ge₅₄H₉F₉), in a periodic cell of 12.00 by 12.00 Å at 120° (1.25 nm²) that is 27.5 Å high.", "dft": "Plane-wave PAW DFT, with a cutoff of 570 eV (around which the plane waves fade out), a 2×2 mesh of k-points shifted from Γ by 0.5 and 0.5 of a step, Gaussian smearing of 0.01 eV and a dipole correction. Each gas is one molecule in a box, at the same cutoff. Structures were converged on r²SCAN+rVV10's own forces, to 0.03 eV/Å unless a doubt says otherwise, by our optimiser, in which a learned potential only chooses the next point. Each energy is then a single point with a search for lower electronic states, magnetic ones included. The values in HSE06-D3(BJ), rev-vdW-DF2 and RPBE are such single points on r²SCAN+rVV10's structures, and not those methods' own minima or saddles. RPBE has no dispersion term, so can put a state that dispersion binds, as it does a large adsorbed molecule, far too high.", "search": "Paths were searched with the potential PET-MAD (PET-MAD-S 1.6, learned from r²SCAN without spin), with D3(BJ) added. From 7 choices of reacting atoms it relaxed 136 poses with the bonds half made, tried to climb from 21 of them to saddles, and drove the bonds from 10 other starts, and found 20 paths, repeats included. The choices were of these sorts: end on; side on. 7 of the lowest paths were then tried in DFT. The record gives one that runs downhill from the gas if there is one, and otherwise the lowest, preferring those without side reactions. A lower path, or another reaction altogether, may exist. Any barrier between the gas and the path's start wasn't searched for in DFT. Beside those counts, a second search from 40 new starts, with another learned potential, offered DFT two further paths. The path that is given came from it. Paths that begin after some other reaction were refused.", "clusters": "A value “on a cluster” is the slab's in HSE06-D3(BJ), plus the named method's less HSE06-D3(BJ)'s on H9Br2FGe4, which is cut from each structure around the reacting atoms, with H on its 9 cut bonds. A gas is its own cluster. Those runs are the DFT code's, all-electron and scalar-relativistic, with the functionals in x2c-TZVPPall with added diffuse functions, and with no counterpoise correction. CCSD(T) is on restricted Hartree–Fock orbitals, with a frozen core and frozen natural orbitals, in x2c-TZVPPall, and MP2 adds the step to x2c-QZVPPall with diffuse functions, without extrapolating. Whatever the cluster leaves out, such as most of a molecule's binding by dispersion, stays the hybrid's.", "zero_point_terms": "They are harmonic, from the vibrations of 7 atoms at and around the reacting bonds, with all the others held.", "warnings": "The optimiser's points go through the program's interface for dynamics, which can warn of a trajectory's energy whenever the search jumps to an unrelated structure. A real change of electronic state at a given structure shows against its single point, and is then listed as a doubt."}, "known_errors": ["Where 17 saddles from the same search were set against experiments, mostly for small molecules on silicon and metals, r²SCAN+rVV10's energy from the gas was off by 0.38 eV on average (70% of their mean size), and too low in 16. Against seven measured activation energies of eliminations from silanes, halodisilanes and germanes in the gas, r²SCAN+rVV10 with zero-point terms was off by 0.18 eV on average (8%), and missed our mark on the changes between like reactions (0.28 eV off, or about 100% of their mean size). On those molecules ωB97M-V (7%) and CCSD(T) (5%) met our marks. The highest step of one atom's removal didn't predict the measured activation energies of eight whole etches of Si and SiO₂, and missed our mark. Three of those, all by halogens or their atoms, had a stage for which no path to a stable product was found, and the other five were off by 0.8 eV on average (about 80%).", "In a random 44 steps with a whole barrier, a harder search from another seed moved that by a mean 0.04 eV (3%), and lowered no highest saddle by over 0.05 eV, but in two it found only a barrier 0.3 or 0.5 eV (5 or 48%) higher. Of eight with a partial or stray path, it lowered one by 1.05 eV (75% of those barriers' mean). Of 11 with no barrier, it gave a saddle in one. ", "Energies are electronic ones, extrapolated to no smearing, with no zero-point, thermal or entropy terms and no spin–orbit coupling. They hold for this slab and coverage, and the slab's size wasn't varied for this case.", "Only this bond was searched, so the etchant may react more easily at another. "], "doubts": ["Some of these results are doubtful; see the notes after them."], "reacting_bonds": {"mechanism_searched": "A search for the cleavage of just this bond found no path from the whole etchant and surface. So this one asked only for one Br–Br bond's parting beside it, and the equation tells what followed.", "how_the_search_began": "end on", "bonds_to_break": ["Br73–Br74"], "pairs_that_the_search_drew_together": ["Ge46–Br73"]}, "outcome": "No saddle was found, and the barrier is unknown. The path that ran downhill began 0.30 eV above the reactants apart, and the way there wasn't calculated.", "values": [{"quantity": "barrier", "definition": "No saddle was found, in r²SCAN+rVV10. The other methods didn't test that.", "eV": null}, {"quantity": "adsorption energy", "definition": "The energy of the adsorbed complex less that of the reactants apart. It's negative where the gas binds, before it reacts. Only places near the reacting sites were searched.", "eV": {"r²SCAN+rVV10": -0.34, "CCSD(T) on a cluster": -0.27, "HSE06-D3(BJ)": -0.27, "rev-vdW-DF2": -0.24, "RPBE": 0.55, "ωB97M-V on a cluster": -0.29}, "agreement": "The slab's 3 methods with dispersion agree on the sign, and span 0.10 eV, or 29% of r²SCAN+rVV10's value. RPBE, without dispersion, has the opposite sign to r²SCAN+rVV10.", "zero_point_term_to_add_eV": {"r²SCAN+rVV10": 0.02}}, {"quantity": "reaction energy", "definition": "The energy of the path's end less that of the reactants apart. It's negative where the step releases energy. The product is the minimum in which this path ends, and may not be the lowest.", "eV": {"r²SCAN+rVV10": -0.25, "CCSD(T) on a cluster": null, "HSE06-D3(BJ)": 0.3, "rev-vdW-DF2": -0.4, "RPBE": 0.62, "ωB97M-V on a cluster": null}, "agreement": "The slab's 3 methods with dispersion disagree on the sign, and span 0.70 eV, or 280% of r²SCAN+rVV10's value. RPBE, without dispersion, has the opposite sign to r²SCAN+rVV10.", "zero_point_term_to_add_eV": {"r²SCAN+rVV10": 0.0}}], "notes": ["DFT's first path began at +0.30 eV from the reactants apart in r²SCAN+rVV10, had no saddle, and left the barrier unknown. It then tried the proposed paths that have saddles. That gave a path whose saddles and end reach +0.69 eV, and whose end, which may be no minimum or may have reacted further, lies at +0.57 eV. It was less sound or not clearly better, so this record gives the first. The first's end lies at -0.24 eV.", "CCSD(T) on a cluster gave no energy for the path's end. The program warned that its cluster's electronic state or energy is doubtful.", "HSE06-D3(BJ)'s values, and those on a cluster that build on them, are less sure, since the program warned of the path's end (gap may close).", "ωB97M-V on a cluster gave no energy for the path's end. The program warned that its cluster's electronic state or energy is doubtful."], "states": {"about": "All of these are r²SCAN+rVV10's, unless a key names another method. An atom's number is its place in the cell, and a bonded neighbour is any atom within about 1.3 times the sum of the covalent radii, which at a saddle can be a mere contact. Energies count from the surface before the step, with any arriving gas far away. Bader's charges are left out where their basins were doubtful, and on a slab with covalent bonds between like atoms, where their signs can mislead. Löwdin's are on another scale, and are too positive by the electrons that their orbitals miss, as their mean shows. A slab's gap and edges are those of the whole thin slab at its k-points, surface states and underside included, so they aren't the material's own. Those points omit Γ, so they can overstate even the slab's gap, and serve only to compare states. Where a molecule has no bound empty level, its LUMO is a state of its box. The dipole is the whole cell's, and is positive where its positive end is on top.", "in_order": [{"state": "the surface before the step", "is": "a minimum", "bonded_neighbours_Å": {"Ge46": "F64 1.73, Ge40 2.43, Ge39 2.43, Ge37 2.43"}, "loewdin_charges_e": {"Ge46": 0.65, "mean of all atoms": 0.03}, "gap_eV": {"r²SCAN+rVV10": 1.37, "HSE06-D3(BJ)": 1.73}, "band_edges_from_the_vacuum_eV": {"r²SCAN+rVV10": {"highest_filled": -7.38, "lowest_empty": -6.01}, "HSE06-D3(BJ)": {"highest_filled": -7.7, "lowest_empty": -5.97}}, "dipole_e_Å": -1.93}, {"state": "the arriving gas", "is": "a molecule of Br₂", "lengths_Å": {"Br73–Br74": 2.29}, "bonded_neighbours_Å": {"Br73": "Br74 2.29", "Br74": "Br73 2.29"}, "loewdin_charges_e": {"Br73": 0.03, "Br74": 0.03, "mean of all atoms": 0.03}, "homo_lumo_gap_eV": {"r²SCAN+rVV10": 2.65, "HSE06-D3(BJ)": 3.71}}, {"state": "the adsorbed complex", "is": "a minimum off the path, the lowest that was found with the gas whole, which may lie at another site", "energy_eV": -0.34, "lengths_Å": {"Br73–Br74": 2.3, "Br73–F70": 2.72, "Br74–F66": 2.96}, "bonded_neighbours_Å": {"F66": "Ge48 1.75", "F70": "Ge52 1.75", "Br73": "Br74 2.30", "Br74": "Br73 2.30"}, "loewdin_charges_e": {"F66": -0.46, "F70": -0.46, "Br73": 0.1, "Br74": 0.08, "mean of all atoms": 0.03}, "gap_eV": {"r²SCAN+rVV10": 1.37, "HSE06-D3(BJ)": 1.73}, "dipole_e_Å": -1.68}, {"state": "the path's start", "is": "a minimum", "energy_eV": 0.3, "lengths_Å": {"Br73–Br74": 2.85, "Ge46–Br73": 2.55}, "other_bonds_since_the_reactants": "Ge46–Br74 formed"}, {"state": "the path's end", "is": "a minimum", "energy_eV": -0.25, "lengths_Å": {"Br73–Br74": 3.5, "Ge46–Br73": 2.35}, "bonded_neighbours_Å": {"Ge46": "F64 1.78, Br73 2.35, Br74 2.35, Ge37 2.72, Ge39 2.78, Ge40 2.79", "Br73": "Ge46 2.35", "Br74": "Ge46 2.35"}, "loewdin_charges_e": {"Ge46": 0.71, "Br73": -0.09, "Br74": -0.09, "mean of all atoms": 0.03}, "gap_eV": {"r²SCAN+rVV10": 0.37, "HSE06-D3(BJ)": 0.41}, "dipole_e_Å": -1.82, "other_bonds_since_the_reactants": "Ge46–Br74 formed"}]}, "structures": {"about": "Positions in Å of the reacting groups and the atoms that hold them, with the vacuum along +z. The minima and saddles are r²SCAN+rVV10's. The slab is periodic in its plane, so two bonded atoms may be printed a cell apart.", "the path's start": "Ge37 2.04 8.08 14.09; Ge39 4.05 4.65 14.08; Ge40 5.87 7.99 14.21; Ge46 3.76 6.82 15.33; F64 2.43 5.98 16.21; Br73 3.92 8.49 17.25; Br74 5.35 6.02 17.25", "the path's end": "Ge37 2.08 8.08 14.14; Ge39 4.05 4.67 14.12; Ge40 5.92 8.02 14.20; Ge46 3.91 6.91 15.78; F64 2.46 6.03 16.35; Br73 3.74 8.81 17.13; Br74 5.50 5.78 17.10"}, "notes_on_the_results": {"doubts": ["In the path's start the total moment doesn't fit the number of electrons, since levels are partly filled over the k-points. That is no true spin state of one reacting site."]}, "run_times": ["r²SCAN+rVV10 relaxation, with the learned potential PET-MAD choosing the steps, 8 runs (72 to 74 atoms): 61 to 525 s each on 16 vCPUs (AMD EPYC, Intel Xeon).", "r²SCAN+rVV10 single point, with a search for lower electronic states, 20 runs (72 to 74 atoms): 124 to 1,495 s each on 16 vCPUs (AMD EPYC, AMD EPYC 9755, Intel Xeon, Intel Xeon 6975P-C, Intel Xeon Platinum 8259CL, Intel Xeon Platinum 8488C).", "search for the step's paths with the learned potential PET-MAD and D3(BJ), 2 runs (74 atoms): 790 to 2,927 s each on 16 vCPUs (AMD EPYC).", "starts for a second search with the learned potential PET-MAD and D3(BJ), 2 runs (74 atoms): 159 to 237 s each on 8 vCPUs (AMD EPYC).", "searches for saddles and their ends with a learned potential, and not DFT, 2 runs (74 atoms): 48 to 225 s each on one shared H100.", "r²SCAN+rVV10 relaxation of a molecule in the DFT code, with the learned potential PET-MAD choosing the steps (2 atoms): 46 s on 8 vCPUs (Intel Xeon).", "r²SCAN+rVV10 single point of a molecule in the DFT code, with a search for lower electronic states (2 atoms): 60 s on 8 vCPUs (Intel Xeon).", "r²SCAN+rVV10 search for saddles and their ends in the DFT code, with the learned potential PET-MAD choosing the steps, 5 runs (74 atoms): 2,720 to 30,793 s each on 16 vCPUs (AMD EPYC, AMD EPYC 9755, Intel Xeon).", "search for the lowest product with the learned potential PET-MAD and D3(BJ) (74 atoms): 278 s on 16 vCPUs (AMD EPYC).", "rev-vdW-DF2 single point of a molecule in the DFT code, with a search for lower electronic states (2 atoms): 36 s on 8 vCPUs (Intel Xeon).", "RPBE single point of a molecule in the DFT code, with a search for lower electronic states (2 atoms): 22 s on 8 vCPUs (Intel Xeon).", "HSE06-D3(BJ) single point of a molecule in the DFT code, with a search for lower electronic states (2 atoms): 42 s on 8 vCPUs (Intel Xeon).", "rev-vdW-DF2 single point, with a search for lower electronic states, 3 runs (72 to 74 atoms): 89 to 396 s each on 16 vCPUs (AMD EPYC, Intel Xeon).", "RPBE single point, with a search for lower electronic states, 3 runs (72 to 74 atoms): 75 to 158 s each on 16 vCPUs (AMD EPYC, Intel Xeon).", "HSE06-D3(BJ) single point, with a search for lower electronic states (72 atoms): 1,541 s on 16 vCPUs (Intel Xeon).", "HSE06-D3(BJ) single point, with a search for lower electronic states, 2 runs (74 atoms): 24 to 26 s each on one H100.", "r²SCAN+rVV10 force constants by finite differences in the DFT code, 10 runs (72 to 74 atoms): 484 to 5,180 s each on 16 vCPUs (AMD EPYC, AMD EPYC 9755, Intel Xeon, Intel Xeon Platinum 8259CL).", "r²SCAN+rVV10 force constants by finite differences in the DFT code (2 atoms): 93 s on 8 vCPUs (Intel Xeon).", "ωB97M-V single point, with a search for lower electronic states (74 atoms): 66 s on one H100.", "single points on a second search's paths with the learned potential PET-MAD and D3(BJ) (74 atoms): 61 s on 4 vCPUs (AMD EPYC).", "rev-vdW-DF2 single points on 2 structures in the DFT code, with a search for lower electronic states (74 atoms): 363 s on 16 vCPUs (Intel Xeon 6975P-C).", "RPBE single points on 2 structures in the DFT code, with a search for lower electronic states (74 atoms): 277 s on 16 vCPUs (Intel Xeon 6975P-C).", "HSE06-D3(BJ) single points on 2 structures in the DFT code, with a search for lower electronic states (74 atoms): 51 s on one H100.", "rev-vdW-DF2 single points on 3 structures in the DFT code, with a search for lower electronic states (74 atoms): 1,305 s on 16 vCPUs (AMD EPYC 9755).", "RPBE single points on 3 structures in the DFT code, with a search for lower electronic states (74 atoms): 1,427 s on 16 vCPUs (AMD EPYC 9755).", "HSE06-D3(BJ) single points on 3 structures in the DFT code, with a search for lower electronic states (74 atoms): 94 s on one H100.", "single points of a molecule or a capped cluster in HSE06-D3(BJ), ωB97M-V, r²SCAN+rVV10, in a triple-zeta basis, in the DFT code, 4 runs (2 to 16 atoms): 5 to 111 s each on 8 vCPUs (AMD EPYC, AMD EPYC 9755).", "CCSD(T) of a molecule or a capped cluster in a triple-zeta basis, with MP2 in a quadruple-zeta one, in the DFT code (14 atoms): 39 s on 16 vCPUs (AMD EPYC).", "CCSD(T) of a molecule or a capped cluster in a triple-zeta basis, with MP2 in a quadruple-zeta one, in the DFT code (2 atoms): 7 s on 8 vCPUs (AMD EPYC 9755).", "CCSD(T) of a molecule or a capped cluster in a triple-zeta basis, with MP2 in a quadruple-zeta one, in the DFT code, 2 runs (16 atoms): 106 to 613 s each on 32 vCPUs (AMD EPYC 9755).", "search for open lines to the bond with the learned potential PET-MAD and D3(BJ) (74 atoms): 587 s on 16 vCPUs (AMD EPYC 9755).", "search for an intact product with the learned potential PET-MAD and D3(BJ) (74 atoms): 405 s on 16 vCPUs (AMD EPYC 9755)."]}